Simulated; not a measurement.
{"formula": "Ag5S2F2", "space_group": "C2/m", "property": "orbital make-up of the electronic states", "method": {"name": "r²SCAN, with Löwdin's projections of the states", "program": "our DFT code", "known_error": "In our tests on 61 crystals, our DFT code and VASP agreed within 0.05 eV on a centre and 1 point on a share nine times in ten, but another choice of orbitals often changes a share by 10 to 60% of itself, and typically moves a centre by 0.1 eV, or by 0.3 for an early metal's d and 0.7 for a metal's p."}, "notes": ["Our DFT code projects the states on free atoms' orbitals, made orthogonal by Löwdin's method, and our own script averages over energy, so counts and shares are approximate.", "A shell's centre is the mean energy of the middle 80% of its filled states, over all its element's atoms, and its marks are the means around their 10% and 90% points. Its count includes its share of the bonds, so a formally empty shell has one too.", "What a shell has below the lowest energy that is counted, as in the 2s bands of N, O and F, is left out, so its count can be short.", "Energies are from the Fermi level, and states are counted down to −12 eV. A shell may have gaps between its marks, so its centre is a mean and needn't be a level. Weight in a distant band can pull a mark far out, and the centre too.", "Densities of states are of both spins, and are converged to about 5%, except beside narrow peaks and in dips. Those at the Fermi level are averaged over about 0.1 eV, so beside a steep edge they take in its tail.", "The rest of the states lies in shells that aren't named, such as most elements' outer s, or in no orbital, as between the atoms. Most metals' empty p shells aren't projected on, so their neighbours' counts and shares take in part of that weight."], "structure": {"cell": {"a": 9.633, "b": 5.13, "c": 7.315, "beta": 115.98}, "sites": [["Ag", "2a", 0, 0, 0], ["Ag", "4i", 0.1192, 0, 0.4282], ["Ag", "4i", 0.3517, 0, 0.2108], ["S", "4i", 0.1554, 0, 0.8167], ["F", "4i", 0.3752, 0, 0.5623]], "relaxed_in": "r²SCAN", "starting_structure": "a calculated one from the Alexandria database"}, "values": {"filled_shells": {"Ag 4d": {"electrons_per_atom": 9.8, "centre_eV": -3.44, "lower_mark_eV": -5.2, "upper_mark_eV": -1.9}, "S 3p": {"electrons_per_atom": 4.8, "centre_eV": -3.44, "lower_mark_eV": -5.9, "upper_mark_eV": -0.8}, "F 2p": {"electrons_per_atom": 5.7, "centre_eV": -4.26, "lower_mark_eV": -5.7, "upper_mark_eV": -1.9}}, "states_at_the_fermi_level_per_eV_per_atom": 0.19, "mean_states_per_eV_per_atom_in_ranges_from_the_fermi_level": {"−1.5 to 0 eV": 0.48, "−0.3 to 0 eV": 0.32, "0 to 0.3 eV": 0.16, "0 to 1.5 eV": 0.077}, "shares_at_the_fermi_level_percent": {"S 3p": 50, "Ag 4d": 37, "F 2p": 5, "the rest": 8}, "states_at_the_fermi_level_per_eV_per_atom_of_its_element": {"Ag 4d": 0.13, "S 3p": 0.43, "F 2p": 0.047}}, "ground_state": {"method": "r²SCAN", "program": "our DFT code", "energy_above_hull_meV_per_atom": 13, "magnetic_order": "none"}, "notes_on_the_results": {"notes": ["Within 1.5 eV of the Fermi level the density of states, per eV and atom and averaged over about 0.1 eV, is highest (0.94) at −1.45 eV. Unaveraged, it is under 0.002, as in a gap or a very light band, from about +0.73 to +1.23 eV."]}, "run_times": {"this_property": ["Our DFT code, r²SCAN single point with density of states (9 atoms, 9×9×9 k-mesh, 16×16×16 k-mesh for the density of states): 59 s on 16 vCPUs (AMD EPYC)."]}}